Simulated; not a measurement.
{"formula": "Fe2VSe4", "space_group": "Cm", "property": "Bader charges", "method": {"name": "r²SCAN+rVV10, with Bader's analysis of the density", "program": "our DFT code", "known_error": "In our tests on over 100 crystals, our DFT code's and VASP's mean charges of an element differed by 0.01 e in the median, and by about 0.3 e at most, in perchlorates, where our DFT code's match a calculation with all the electrons."}, "notes": ["Sites are numbered by element in the order of the structure's list, and are given only where an element's atoms differ by 0.05 e or more.", "A Bader charge is not an oxidation state: in a salt it's usually smaller, and in an alloy it also counts how the atoms share the space.", "Our own script averages the atoms' charges, and gives any maximum of the density on a bond between two like atoms of a non-metal or metalloid to those atoms.", "Electrons between the atoms, as in an electride, count as an atom's unless the density has a maximum there.", "The remaining notes are on the crystal's structure and ground state.", "Without a U, r²SCAN+rVV10 can turn an insulating sulfide or selenide with moments into a metal, as r²SCAN did GaV₄S₈ in our tests, though most such metals had no gap in HSE06 either.", "r²SCAN+rVV10 can give a metal moments that are too large, or that the real one lacks, and can choose the wrong order."], "caution": "The crystal's structure or ground state is in some doubt; see the notes after the results.", "values": {"mean_charges_e": {"Fe": 0.74, "V": 1.26, "Se": -0.69}, "charges_of_unlike_sites_e": {"Se1": -0.71, "Se2": -0.68, "Se3": -0.63, "Se4": -0.71}, "mean_basin_volumes_Å3": {"Fe": 11.7, "V": 10.7, "Se": 28.4}}, "structure": {"cell": {"a": 13.212, "b": 3.464, "c": 7.345, "beta": 118.43}, "sites": [["Fe", "2a", 0, 0, 0], ["Fe", "2a", 0.3084, 0, 0.8977], ["V", "2a", 0.6463, 0, 0.8963], ["Se", "2a", 0.1194, 0, 0.6415], ["Se", "2a", 0.4205, 0, 0.7231], ["Se", "2a", 0.6304, 0, 0.2163], ["Se", "2a", 0.8636, 0, 0.15]], "relaxed_in": "r²SCAN+rVV10", "starting_structure": "a calculated one from the Alexandria database"}, "ground_state": {"method": "r²SCAN+rVV10", "program": "our DFT code", "energy_above_hull_meV_per_atom": 97, "magnetic_order": "antiferromagnetic"}, "notes_on_the_results": {"notes": ["The remaining notes are on the crystal's structure and ground state.", "The crystal's relaxation began in space group P1 with 7 atoms in the primitive cell, and ended within 0.03 Å of the higher symmetry of space group Cm.", "Another structure of this formula, one from the Materials Project in space group Cm too but with its atoms arranged differently, lies 55 meV per atom below the crystal.", "Another structure of this formula, one from the Materials Project in space group C2/m, lies 36 meV per atom below the crystal."]}, "run_times": {"this_property": ["Our DFT code, r²SCAN+rVV10 single point with Bader charges (14 atoms, 336 k-points, spin-polarised): 3.0 min on 16 vCPUs (AMD EPYC)."]}}